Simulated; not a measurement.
{"formula": "ErSF", "space_group": "P4/nmm", "property": "refractive index and optical absorption", "method": {"name": "r²SCAN by independent particles, moved to HSE06's gap, without excitons, local fields, phonons or spin–orbit coupling", "program": "our DFT code"}, "notes": ["The 4f electrons of Er are held in the core, so every transition from or to them is missing, and the real crystal can absorb light below these onsets.", "The onsets share the error of HSE06's gap. In our tests on six semiconductors with 4f electrons in the core, HSE06's gap was narrower than the measured one, mostly an edge of absorption, by 0.35 eV on average and by up to 0.6.", "The remaining notes are on the crystal's structure and ground state.", "Er is calculated as trivalent, with its 4f electrons held in the core, so their moment and levels are left out. Its PAW file is pslibrary's, regenerated with an added f projector that was set by agreement with VASP.", "The gap in r²SCAN is typically 20 to 30% too narrow, by our tests."], "caution": "The crystal's structure or ground state is in some doubt; see the notes after the results.", "structure": {"origin_choice": 2, "cell": {"a": 3.722, "c": 6.759}, "sites": [["Er", "2c", 0.25, 0.25, 0.2258], ["S", "2c", 0.25, 0.25, 0.645], ["F", "2a", 0.75, 0.25, 0]], "relaxed_in": "r²SCAN", "starting_structure": "a measured one from the Crystallography Open Database"}, "values": {"refractive_index_at_long_wavelengths": 2.31, "electronic_permittivity": 5.35, "refractive_index_at_589_nm": 2.42, "refractive_index_at_589_nm_by_polarisation": {"across c": 2.49, "along c": 2.25}, "birefringence_at_long_wavelengths": 0.189, "birefringence_at_589_nm": 0.243, "abbe_number": null, "onset_of_direct_absorption_at_1_per_μm_eV": 2.68, "onset_above_band_gap_eV": 0.45, "onset_of_direct_absorption_at_10_per_μm_eV": 4.19, "direct_absorption_at_589_nm_per_μm": 0, "efficiency_of_an_ideal_solar_cell_0.5_μm_thick_by_direct_absorption_percent": 8.9}, "ground_state": {"method": "r²SCAN", "program": "our DFT code", "energy_above_hull_meV_per_atom": 0, "magnetic_order_without_4f_moments": "none"}, "notes_on_the_results": {"notes": ["Every transition is moved up by 0.49 eV, which makes the least direct gap 2.24 eV, as in HSE06. That is also its band gap.", "The transition across r²SCAN's least direct gap, at Γ, is forbidden or nearly so: its Kane energy 2|p|²/m is under 0.01 eV. The first transition at that point whose mean Kane energy is 1 eV or more lies 1.78 eV higher.", "Direct absorption that is under 1 per μm, but can still matter in a thick piece, begins at the least direct gap of 2.24 eV.", "Some polarisation reaches 1 per μm at 2.62 eV, and at 3.79 eV all of them do, a spread of 1.17 eV. By axis, it is first reached at 2.62 eV across c and 3.79 eV along c.", "Up to 9 eV, the mean ε₂, smoothed, has a peak of 12 at 7.1 eV.", "The mean index rises by 0.1007 from 656 to 486 nm, for an Abbe number of 14.1, which doesn't count, since the crystal absorbs at or near those wavelengths.", "Sunlight (AM1.5G) offers 10.0 mA/cm² above the band gap of 2.24 eV, of which a film 500 nm thick on a mirror, with no reflection at its front, absorbs 5.1. With only the radiative loss of a perfect absorber with that gap, a film's efficiency would be 8.9%.", "The remaining notes are on the crystal's structure and ground state.", "Learned potentials relaxed some other structures of this formula and put them higher, and DFT didn't calculate them, so one may still be lower."], "on_the_method": {"known_error": "We have no test with 4f electrons held in the core, and in our tests on 54 other crystals with direct gaps over 1.2 eV, it missed the refractive index measured below the gap by 3% on average."}}, "run_times": {"this_property": ["Our DFT code, HSE06 single point with band energies (6 atoms, 108 k-points, bands at 1 k-point): 18 s on 16 vCPUs (AMD EPYC).", "Our DFT code, r²SCAN single point with independent-particle optics, 2 runs (6 atoms, 192 k-points): 6 s (1 k-point for the optics, 20 empty bands) and 67 s (31 empty bands) on 4 vCPUs (AMD EPYC).", "Together these used 9.7 vCPU-minutes."]}}